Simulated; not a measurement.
{"formula": "Mg3MoN4", "space_group": "Pmn2_1", "property": "core-level binding energy in X-ray photoemission", "of": {"line": "N 1s"}, "method": {"name": "HSE06 without the valence electrons' spin–orbit coupling, with a core electron taken out of one atom in a supercell of 64 atoms, and the valence electrons relaxed (ΔSCF)", "program": "dft", "known_error": "In our tests without moments, this calculation in HSE06 missed 25 measured lines of B to Ti by 0.45 eV on average, mostly on the low side."}, "notes": ["The hole leaves the supercell charged. The DFT code adds 0.46 eV for its periodic images, with the electrons' permittivity of 4.7 to 5.0 that it gives in r²SCAN.", "Counted from the valence band's top, an energy tells as much of that top as of the atom's charge, and a spectrum that is counted from the Fermi level would lie higher.", "The sites of N are numbered as the structure lists them, and a value without a site is the mean over its atoms.", "The energies are the calculation's own, with no measured line to set their scale. In the supercell, the DFT code's search for a lower state of the electrons was off. Satellites, vibrations and surfaces are left out.", "The remaining notes are on the crystal's structure and ground state.", "The gap in r²SCAN is typically 20 to 30% too narrow, by our tests."], "caution": "The crystal's structure or ground state is in some doubt; see the notes after the results.", "values": {"binding_energy_from_the_valence_band_top_eV": 393.64, "binding_energy_from_the_valence_band_top_by_site_eV": {"N1": 393.63, "N2": 393.66, "N3": 393.63}, "counted_from": "the valence band's top"}, "structure": {"cell": {"a": 6.726, "b": 5.816, "c": 5.229}, "sites": [["Mg", "2a", 0, 0.1612, 0], ["Mg", "4b", 0.2476, 0.3309, 0.4993], ["Mo", "2a", 0, 0.8293, 0.4906], ["N", "2a", 0, 0.1351, 0.5969], ["N", "2a", 0, 0.8266, 0.1381], ["N", "4b", 0.2305, 0.6774, 0.5976]], "relaxed_in": "r²SCAN", "starting_structure": "a calculated one from the Materials Project"}, "ground_state": {"method": "r²SCAN", "program": "dft", "energy_above_hull_meV_per_atom": 0, "magnetic_order": "none"}, "notes_on_the_results": {"notes": ["The same calculation in plain r²SCAN gives a mean of 394.61 eV. Part of that difference is the core's own, and alike in all of the element's crystals.", "The remaining notes are on the crystal's structure and ground state.", "Learned potentials relaxed some other structures of this formula and put them higher, and DFT didn't calculate them, so one may still be lower."]}, "run_times": {"this_property": ["HSE06 single point (16 atoms, 32 k-points): 15 s on 16 vCPUs (AMD EPYC).", "r²SCAN DFPT permittivity and Born charges with their ground state (16 atoms, 48 k-points, further k-points of its own for the field's response): 12 s on 16 vCPUs (AMD EPYC).", "pydefect, image-charge correction: 2 s on 4 vCPUs (Intel Xeon).", "HSE06 ΔSCF core-level binding energy from a ground state and a spin-polarised core-hole run, 2 runs (64 atoms, 8 k-points): 17 to 20 min each on 16 vCPUs (AMD EPYC).", "HSE06 ΔSCF core-level binding energy from a ground state and a spin-polarised core-hole run (64 atoms, 8 k-points): 16 min on 32 vCPUs (AMD EPYC).", "r²SCAN single point (16 atoms, 32 k-points): 9 s on 4 vCPUs (AMD EPYC).", "r²SCAN ΔSCF core-level binding energy from a ground state and a spin-polarised core-hole run, 3 runs (64 atoms, 8 k-points): 37 to 73 s each on 16 vCPUs (AMD EPYC), summing to 2.6 min.", "Together these used 19 vCPU-hours."]}}